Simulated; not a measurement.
{"formula": "La3Ga5GeO14", "space_group": "P321", "property": "refractive index and optical absorption", "method": {"name": "r²SCAN by independent particles, moved to HSE06's gap, without excitons, local fields, phonons or spin–orbit coupling", "program": "dft", "known_error": "In our tests on 54 crystals with direct gaps over 1.2 eV, it missed the refractive index measured below the gap by 3% on average, while Abbe numbers were about a quarter too high, and absorption near the edge was often only half the measured."}, "notes": ["r²SCAN misplaces the f levels of La, so the transitions from or to them are unreliable.", "The remaining notes are on the crystal's structure and ground state.", "The gap in r²SCAN is typically 20 to 30% too narrow, by our tests."], "structure": {"cell": {"a": 8.234, "c": 5.067}, "sites": [["La", "3e", 0.4231, 0, 0], ["Ga", "2d", "1/3", "2/3", 0.4692], ["Ga", "3f", 0.7635, 0, 0.5], ["Ge", "1a", 0, 0, 0], ["O", "2d", "1/3", "2/3", 0.8245], ["O", "6g", 0.0785, 0.2122, 0.7731], ["O", "6g", 0.1491, 0.6946, 0.3064]], "relaxed_in": "r²SCAN", "starting_structure": "a guess, made by putting other elements into another crystal's structure, and relaxing or resizing it with learned potentials"}, "values": {"refractive_index_at_long_wavelengths": 1.89, "electronic_permittivity": 3.56, "refractive_index_at_589_nm": 1.91, "refractive_index_at_589_nm_by_polarisation": {"across c": 1.91, "along c": 1.92}, "birefringence_at_long_wavelengths": 0.008, "birefringence_at_589_nm": 0.007, "abbe_number": 45, "onset_of_direct_absorption_at_1_per_μm_eV": 5.34, "onset_above_band_gap_eV": 0.11, "onset_of_direct_absorption_at_10_per_μm_eV": 5.95, "direct_absorption_at_589_nm_per_μm": 0, "efficiency_of_an_ideal_solar_cell_0.5_μm_thick_by_direct_absorption_percent": 0.0}, "ground_state": {"method": "r²SCAN", "program": "dft", "energy_above_hull_meV_per_atom": 0, "magnetic_order": "none"}, "notes_on_the_results": {"notes": ["Every transition is moved up by 1.08 eV, which makes the least direct gap 5.25 eV, as in HSE06. The band gap in HSE06 is 5.23 eV, and without phonons nothing is absorbed between the two.", "The transition across r²SCAN's least direct gap, at Γ, is weak: its Kane energy 2|p|²/m is 0.78 eV, as a mean over polarisations (0.00 across c and 2.3 along c). The first transition at that point whose mean Kane energy is 1 eV or more lies 0.09 eV higher.", "The polarisations' onsets lie close together: their spread, from where one reaches 1 per μm to where all do, is 0.05 eV.", "Up to 12 eV, the mean ε₂, smoothed, has a peak of 4.4 at 8.5 eV.", "The onsets share the error of HSE06's gap. In our tests on crystals other than halides to which it gave 4 to 6 eV, HSE06 missed 14 measured band gaps by 0.4 eV on average, nearly always too narrow, and 28 edges of absorption by as much, either way."]}, "run_times": {"this_property": ["HSE06 single point with band energies (23 atoms, 36 k-points, bands at 4 k-points): 44 s on 16 vCPUs (AMD EPYC).", "r²SCAN single point with independent-particle optics, 2 runs (23 atoms, 72 k-points): 44 s (1 k-point for the optics, 75 empty bands) and 9.6 min (102 empty bands) on 4 vCPUs (AMD EPYC).", "Together these used 53 vCPU-minutes."]}}